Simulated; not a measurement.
{"formula": "MnGa2Cl8", "space_group": "C2/m", "property": "magnetic ground state among collinear orders", "method": {"name": "r²SCAN+U+rVV10 (U = 1.7 eV on Mn)", "program": "dft", "known_error": "On oxides and halides with a U in our tests, it told rightly whether a magnet has a net moment or is an antiferromagnet in 158 of 184, missed measured ordered moments by 0.3 μB on average, and gave an order to 10 of 11 that really have none. Its competing phases and elements may have used any of our builds. Put on one zero, their energies agreed within 0.13 meV per atom in nine of ten, but about one magnetic run in fifty ended in another state."}, "notes": ["The moments are spins alone, and a site's is that within a sphere whose radius is about 0.4 of its atom's shortest bond.", "In our tests on five chlorides and bromides, the gap in r²SCAN with a U was up to 1.5 eV too narrow."], "caution": "Some of these results are doubtful; see the notes after them.", "values": {"magnetic_order": "antiferromagnetic", "kind_of_order_is_decided_in_this_method": true, "net_moment_μB_per_formula_unit": 0.0, "site_moments_μB": {"Mn": [4.5, -4.5]}, "list_of_orders": [{"order": "the ground state's order (spins opposed in all of the Mn–Mn pairs at 5.99 Å and all at 7.36 Å)", "energy_meV_per_magnetic_atom": -0.5}, {"order": "spins opposed in all of the Mn–Mn pairs at 5.99 Å and half at 7.36 Å", "energy_meV_per_magnetic_atom": -0.4}, {"order": "spins opposed in all of the Mn–Mn pairs at 5.99 Å and none at 7.36 Å", "energy_meV_per_magnetic_atom": -0.3}, {"order": "spins opposed in none of the Mn–Mn pairs at 5.99 Å and all at 7.36 Å", "energy_meV_per_magnetic_atom": -0.2}, {"order": "parallel spins", "energy_meV_per_magnetic_atom": 0}]}, "structure": {"cell": {"a": 12.615, "b": 7.573, "c": 5.987, "beta": 94.26}, "sites": [["Mn", "2a", 0, 0, 0], ["Ga", "4i", 0.1815, 0, 0.6282], ["Cl", "4i", 0.1723, 0, 0.2595], ["Cl", "4i", 0.3451, 0, 0.7434], ["Cl", "8j", 0.0892, 0.2225, 0.7574]], "relaxed_in": "r²SCAN+U+rVV10 (U = 1.7 eV on Mn)", "starting_structure": "a calculated one, made by putting other elements into a structure from the Materials Project or the Crystallography Open Database and relaxing it with the learned potential PET-OMat"}, "ground_state": {"method": "r²SCAN+U+rVV10", "program": "dft", "energy_above_hull_meV_per_atom": 8}, "notes_on_the_results": {"notes": ["By their coarse meshes of k-points, the list's energies can be several meV off.", "The lowest orders that were compared lie within 1 meV per magnetic atom of each other, so in this method the crystal would order only below about 10 K, if at all, unless other pairs of spins couple more strongly.", "The crystal lies 8 meV per atom above another structure of this formula, one from Alexandria in space group C2/c.", "Spins are opposed in all of the Mn–Mn pairs at 5.99 Å and in all at 7.36 Å.", "This is the lowest state found from ten collinear starts. The list's distances and energies, per Mn, are from rougher runs with fewer k-points, on the structure relaxed from parallel spins. With the full k-points, and relaxed only where that promised a gain, this state lies 0.5 meV per Mn below parallel spins. Relaxing this order promised next to no gain, so its structure is the one to which the parallel start relaxed. The list leaves out further states, from −0.1 up."]}}